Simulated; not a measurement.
{"formula": "Mg2PN3", "space_group": "Cmc2_1", "property": "infrared spectrum", "method": {"name": "r²SCAN, from the harmonic vibrations at Γ and the Born charges", "program": "dft", "known_error": "In our tests of r²SCAN on 200 measured infrared and Raman lines of 41 crystals, half of the frequencies were within 1.6% and nine in ten within 7%, soft ones worst, but no intensity was compared with a measurement."}, "notes": ["By symmetry, the optical modes are 8A2, seen in Raman spectra alone; and 9A1 + 7B1 + 9B2, seen in both Raman and infrared spectra.", "The lines are at their harmonic, transverse frequencies. Stability away from Γ wasn't calculated. Only some are described one by one, mostly the strongest. Intensities are areas, averaged over directions and for a mole of the formula as it's written. A relative one has the largest as 100, and is null where symmetry forbids the line. Brackets give the direction of the field that is absorbed. Only the main shares of the kinetic energy are given. A line with no motion named may still stretch bonds.", "The remaining notes are on the crystal's structure and ground state.", "The gap in r²SCAN is typically 20 to 30% too narrow, by our tests."], "structure": {"cell": {"a": 9.724, "b": 5.653, "c": 4.707}, "sites": [["Mg", "8b", 0.1633, 0.1662, 0], ["P", "4a", 0, 0.338, 0.4778], ["N", "4a", 0, 0.3901, 0.1233], ["N", "8b", 0.1405, 0.1969, 0.5496]], "relaxed_in": "r²SCAN", "starting_structure": "a calculated one from the Materials Project"}, "values": {"infrared_active_lines": 25, "strongest_line_cm-1": 978, "its_intensity_km_per_mol": 1299, "total_intensity_km_per_mol": 6225, "highest_polar_longitudinal_frequency_cm-1": 1123, "lines": [{"frequency_cm-1": 241, "symmetry": "A2", "relative_intensity": null, "raman_active": true, "kinetic_energy": "Mg 61%, N 30%"}, {"frequency_cm-1": 275, "symmetry": "A1 (∥ c)", "relative_intensity": 43, "raman_active": true, "kinetic_energy": "Mg 60%, N 24%, P 17%"}, {"frequency_cm-1": 503, "symmetry": "A1 (∥ c)", "relative_intensity": 34, "raman_active": true, "kinetic_energy": "N 52%, P 44%"}, {"frequency_cm-1": 589, "symmetry": "B2 (∥ b)", "relative_intensity": 31, "raman_active": true, "kinetic_energy": "N 81%"}, {"frequency_cm-1": 661, "symmetry": "A1 (∥ c)", "relative_intensity": 27, "raman_active": true, "kinetic_energy": "N 66%, P 34%"}, {"frequency_cm-1": 779, "symmetry": "B2 (∥ b)", "relative_intensity": 25, "raman_active": true, "kinetic_energy": "N 68%, P 32%", "motion": "stretches P–N"}, {"frequency_cm-1": 896, "symmetry": "B2 (∥ b)", "relative_intensity": 72, "raman_active": true, "kinetic_energy": "N 78%, P 22%", "motion": "stretches P–N"}, {"frequency_cm-1": 904, "symmetry": "A1 (∥ c)", "relative_intensity": 41, "raman_active": true, "kinetic_energy": "N 90%", "motion": "stretches P–N"}, {"frequency_cm-1": 978, "symmetry": "B1 (∥ a)", "relative_intensity": 100, "raman_active": true, "kinetic_energy": "N 67%, P 33%", "motion": "stretches P–N"}, {"frequency_cm-1": 1002, "symmetry": "A1 (∥ c)", "relative_intensity": 6, "raman_active": true, "kinetic_energy": "N 80%, P 20%", "motion": "stretches P–N"}], "all_absorbing_lines_cm-1": [261, 262, 275, 322, 341, 346, 391, 403, 413, 439, 448, 451, 479, 503, 589, 643, 648, 651, 661, 779, 896, 904, 972, 978, 1002], "their_relative_intensities": [0, 1, 43, 0, 0, 1, 1, 16, 1, 18, 7, 3, 18, 34, 31, 11, 1, 20, 27, 25, 72, 41, 4, 100, 6]}, "ground_state": {"method": "r²SCAN", "program": "dft", "energy_above_hull_meV_per_atom": 0, "magnetic_order": "none"}, "notes_on_the_results": {"notes": ["The Born charges, as means over directions and each element's atoms, are 1.99 for Mg, 3.46 for P and −2.48 for N."]}, "run_times": {"this_property": ["r²SCAN DFPT Γ-point phonons, permittivity and Born charges with their ground state (12 atoms, 72 k-points, 288-point k-mesh for the field's response in a reduced basis): 3.3 min on 16 vCPUs (AMD EPYC)."]}}